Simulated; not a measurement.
{"formula": "TaW2", "space_group": "I4/mmm", "property": "plasma frequency and Fermi velocity", "method": {"name": "r²SCAN", "program": "The DFT code and BoltzTraP2 26.3.1", "known_error": "In our tests on 28 metals, its plasma frequencies missed the measured ones by 13% in the median and were mostly too high, most of all in the magnets Fe and FeSn, at 1.7 and 2.6 times the measured."}, "notes": ["BoltzTraP2 interpolated the bands from 918 irreducible k-points. The sums over the Fermi surface are at 300 K, without spin–orbit coupling. The plasma frequency is Drude's, unscreened. All electrons are taken to have one mean free path λ, which isn't calculated. Correlations that make electrons heavier are left out."], "structure": {"cell": {"a": 3.199, "c": 9.661}, "sites": [["Ta", "2a", 0, 0, 0], ["W", "4e", 0, 0, 0.3293]], "relaxed_in": "r²SCAN", "starting_structure": "a calculated one from the Open Quantum Materials Database"}, "values": {"plasma_frequency_eV": 6.54, "rms_fermi_velocity_1e5_m_per_s": 8.51, "resistivity_times_mean_free_path_1e-16_ohm_m2": 10.3, "lowest_plasma_frequency_eV": 6.01, "highest_plasma_frequency_eV": 6.79, "resistivity_times_mean_free_path_along_best_axis_1e-16_ohm_m2": 9.5, "resistivity_times_mean_free_path_along_worst_axis_1e-16_ohm_m2": 12.3}, "ground_state": {"method": "r²SCAN", "program": "dft", "energy_above_hull_meV_per_atom": 0, "magnetic_order": "none"}, "notes_on_the_results": {"notes": ["The plasma frequency is 6.79 eV in the ab plane and 6.01 along c, with a root mean square of 6.54.", "The resistivity times λ is 9.50 × 10⁻¹⁶ Ω m² in the ab plane and 12.3 along c, with a harmonic mean of 10.3."]}, "run_times": {"this_property": ["r²SCAN single point with band energies, 5 runs (3 atoms, 864 k-points): from 6 s (bands at 320 k-points) to 10 s (bands at 918 k-points) on 4 vCPUs (AMD EPYC), summing to 39 s.", "BoltzTraP2, band interpolation and Boltzmann transport, 3 runs (3 atoms): from 10 s (6 bands, 330 irreducible k-points) to 21 s (6 bands, 918 irreducible k-points) on 4 vCPUs (AMD EPYC), summing to 43 s.", "Together these used 5.5 vCPU-minutes."]}}